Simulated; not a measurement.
{"material": "amorphous Sn₀.₆Nb₀.₄O₂.₂ on monolayer WS₂", "family": "amorphous insulators on monolayer channels", "design": {"channel": "WS2", "host": "Sn", "guest": "Nb", "share": 0.4, "nitrogen": 0}, "what": "one periodic stack of amorphous Sn₀.₆Nb₀.₄O₂.₂ and monolayer WS₂, with two interfaces", "formula": "Nb14Sn21W12H8O81S24", "method": "A stack is periodic, with one perfect trigonal prismatic sheet of 12 formula units between the two faces of a film of the insulator. The film was melted and quenched alone by the learned potential PET-MAD, with every mass set to 25 u, and four hydrogens on each face, which extra anions balance (two H₂O in an oxide). Restraints kept it within 21 Å, the anions apart, and each hydrogen on an anion near its face. That potential, with D3's dispersion, laid the sheet on the film and set the stack's height. Then r²SCAN+rVV10 relaxed its atoms for up to about eight steps at Γ, and r²SCAN at one other k-point lined up the sheet and the film's middle by the potentials at their atoms. The insulator's edges are medians over 6 cells of the glass alone, which PET-MAD quenched and r²SCAN relaxed. They are from PBE0 with 1/ε∞ of exact exchange, in one snapshot of PET-MAD's zero-point and 300 K vibrations. The sheet is cut from the 2H crystal, as r²SCAN+rVV10 relaxes that. Its edges are the free sheet's in HSE06, each moved as spin–orbit coupling moves r²SCAN's. The code is our DFT code, but for the crystal, the spin–orbit shifts and the glass's ε∞, which are VASP's.", "check_against_measurements": {"summary": "This method failed its check, against 20 barriers for holes by photoemission on MoS₂ and WS₂ of one or more layers. A change of insulator was 1.31 eV off (root mean square), where 0.5 was allowed and predicting no change gives 1.28. The values were 1.0 eV off, and the worst, one each of TiO₂ and ZnO, 2.5 eV. Three changes of channel on silica were 0.95 eV off, against 0.57. Six conduction edges by internal photoemission were from 0.4 eV too low to 1.4 eV too high. These figures are from before hydrogen was tethered to the anions in the melt. The channel's gap, which the barrier for electrons subtracts, is unchecked, as are the density, the permittivity and the bonds.", "properties": {}}, "caveats": ["The barriers rest on the dipoles of the film's faces, which the potential and the assumed amount of hydrogen set, and the standard errors leave that out. The potential feels no long-range field, and nothing keeps a film unpolarised. So a stack's barriers are for the film's middle, between faces whose own can differ by 2 eV. An insulator that is grown on a sheet may meet it quite differently, and its screening of the sheet's gap isn't included.", "A stack has a gap if r²SCAN gives it over 0.3 eV at its one k-point. The others are averaged in, and the mean is unsound if they are the majority.", "By our own rule, a cell is partly crystallised if its cations' strongest Bragg peak is over half a perfect crystal's. Glassy ones have 0.15 to 0.4 of it, and some lie between.", "The hybrid's gaps of these glasses can miss those of real films by about 2 eV either way. Silica's is 9.9 eV against a measured 8.9 (Afanas'ev and Stesmans, 2000).", "The quick quench leaves defects in some films, such as molecules of water, or silicon with under four anions."], "this_stack": {"electron_barrier_ev": -0.097, "hole_barrier_ev": 2.331, "r2scan_gap_at_one_k_point_ev": 1.797}, "mean_of_all_stacks": {"electron_barrier_ev": -0.591, "hole_barrier_ev": 2.825, "percent_with_a_gap": 87.5}, "partly_crystallised": false, "strongest_bragg_peak_of_the_cations": 0.305, "closest_pair_across_without_hydrogen": {"atoms": "S–Sn", "angstrom": 2.74}, "hydrogens_on_no_anion": 0, "oxygens_with_two_or_more_hydrogens": 0, "quench_ps": 15.6, "structure_from_learned_potential": {"lattice_angstrom": [[10.97, 0.0, 0.0], [-5.485, 9.5, 0.0], [0.0, 0.0, 26.776]], "sites_fractional": [["W", 0.1837, 0.6144, 0.0591], ["S", 0.8485, 0.2826, 0.0019], ["S", 0.8491, 0.2802, 0.1186], ["W", 0.3492, 0.9486, 0.0602], ["S", 0.0143, 0.6131, 0.0019], ["S", 0.0212, 0.6158, 0.1173], ["W", 0.1823, 0.1147, 0.0603], ["S", 0.8481, 0.7804, 0.0015], ["S", 0.8491, 0.7845, 0.1173], ["W", 0.3491, 0.4483, 0.0602], ["S", 0.0165, 0.1149, 0.0015], ["S", 0.0148, 0.1147, 0.118], ["W", 0.5154, 0.782, 0.0594], ["S", 0.182, 0.4463, 0.0018], ["S", 0.1824, 0.4485, 0.1181], ["W", 0.5155, 0.2814, 0.062], ["S", 0.1822, 0.9481, 0.0019], ["S", 0.1817, 0.9476, 0.1184], ["W", 0.6822, 0.6162, 0.0605], ["S", 0.3507, 0.2817, 0.0026], ["S", 0.3471, 0.2817, 0.1191], ["W", 0.8485, 0.9487, 0.0594], ["S", 0.5158, 0.6146, 0.0017], ["S", 0.5149, 0.6164, 0.1183], ["W", 0.6822, 0.115, 0.0603], ["S", 0.3488, 0.7826, 0.0011], ["S", 0.3492, 0.7816, 0.1177], ["W", 0.8501, 0.4477, 0.0611], ["S", 0.5155, 0.117, 0.0025], ["S", 0.5152, 0.1137, 0.1194], ["W", 0.0154, 0.7813, 0.0598], ["S", 0.6817, 0.4473, 0.0035], ["S", 0.6848, 0.4516, 0.1195], ["W", 0.0151, 0.2811, 0.06], ["S", 0.6821, 0.9489, 0.0011], ["S", 0.682, 0.9477, 0.1181], ["Sn", 0.7165, 0.497, 0.2232], ["Nb", 0.2096, 0.3234, 0.7566], ["O", 0.7643, 0.2776, 0.7686], ["O", 0.8893, 0.5873, 0.3932], ["Nb", 0.9716, 0.9798, 0.4994], ["O", 0.9683, 0.2786, 0.5248], ["Sn", 0.1385, 0.7625, 0.7752], ["Nb", 0.6758, 0.8345, 0.8141], ["O", 0.597, 0.8297, 0.6451], ["O", 0.2591, 0.1266, 0.2915], ["O", 0.4664, 0.5566, 0.2952], ["O", 0.7475, 0.3057, 0.3645], ["Sn", 0.8407, 0.3295, 0.2932], ["Sn", 0.567, 0.544, 0.7514], ["O", 0.3658, 0.7433, 0.3191], ["Sn", 0.9248, 0.7841, 0.3818], ["O", 0.1069, 0.1904, 0.5965], ["O", 0.2781, 0.0433, 0.5619], ["O", 0.2337, 0.4633, 0.3648], ["O", 0.9862, 0.2427, 0.7366], ["O", 0.1731, 0.499, 0.5716], ["O", 0.8885, 0.5462, 0.6063], ["O", 0.3942, 0.3648, 0.767], ["O", 0.6636, 0.8952, 0.3009], ["Sn", 0.2645, 0.5405, 0.2957], ["O", 0.4484, 0.9046, 0.2351], ["O", 0.2088, 0.3434, 0.6854], ["O", 0.6528, 0.3897, 0.4289], ["O", 0.3687, 0.4099, 0.5745], ["O", 0.1923, 0.9351, 0.7361], ["O", 0.9033, 0.192, 0.3132], ["O", 0.7786, 0.7979, 0.8573], ["Sn", 0.8482, 0.481, 0.7594], ["Sn", 0.0881, 0.9303, 0.28], ["O", 0.5999, 0.1404, 0.6522], ["O", 0.7573, 0.4772, 0.6936], ["Sn", 0.9312, 0.6833, 0.6621], ["O", 0.2984, 0.1709, 0.6531], ["O", 0.6652, 0.1533, 0.2684], ["Nb", 0.7669, 0.8516, 0.6805], ["Nb", 0.8, 0.1273, 0.7595], ["O", 0.2077, 0.2097, 0.3901], ["O", 0.4496, 0.048, 0.3395], ["O", 0.0247, 0.6217, 0.7193], ["O", 0.307, 0.7734, 0.8028], ["Nb", 0.8705, 0.4406, 0.4399], ["O", 0.247, 0.4235, 0.4705], ["O", 0.7284, 0.0343, 0.7012], ["O", 0.4014, 0.1141, 0.4299], ["O", 0.8457, 0.9105, 0.3714], ["O", 0.8849, 0.7773, 0.7199], ["O", 0.9625, 0.8476, 0.4524], ["O", 0.5935, 0.0091, 0.5533], ["O", 0.519, 0.8061, 0.8673], ["O", 0.9143, 0.669, 0.2038], ["O", 0.7324, 0.2186, 0.4626], ["O", 0.2047, 0.4614, 0.7961], ["O", 0.5075, 0.5148, 0.6811], ["O", 0.9799, 0.5828, 0.817], ["O", 0.7227, 0.547, 0.7916], ["O", 0.5676, 0.3601, 0.6133], ["Nb", 0.4963, 0.9236, 0.2978], ["O", 0.9327, 0.3517, 0.643], ["O", 0.2224, 0.3631, 0.259], ["O", 0.984, 0.9223, 0.5609], ["O", 0.8071, 0.999, 0.5001], ["O", 0.5202, 0.3343, 0.2269], ["O", 0.6408, 0.0066, 0.3884], ["O", 0.7444, 0.5195, 0.8976], ["O", 0.7667, 0.292, 0.5647], ["O", 0.6816, 0.0144, 0.8147], ["Sn", 0.304, 0.1081, 0.3665], ["O", 0.1027, 0.8464, 0.6362], ["O", 0.124, 0.1569, 0.4944], ["Sn", 0.6749, 0.7212, 0.2955], ["Sn", 0.9803, 0.4559, 0.5675], ["Sn", 0.3368, 0.6318, 0.8364], ["O", 0.9656, 0.02, 0.6797], ["Nb", 0.4119, 0.3625, 0.6351], ["Nb", 0.15, 0.3329, 0.414], ["Sn", 0.3856, 0.3424, 0.2742], ["O", 0.1646, 0.814, 0.2571], ["O", 0.9306, 0.5177, 0.5008], ["Sn", 0.1846, 0.3383, 0.5393], ["Nb", 0.6345, 0.0077, 0.6222], ["O", 0.7523, 0.4681, 0.2979], ["Sn", 0.0533, 0.6173, 0.2364], ["O", 0.9914, 0.9541, 0.2215], ["O", 0.0474, 0.4982, 0.2955], ["O", 0.6858, 0.6337, 0.3641], ["O", 0.2641, 0.5622, 0.9033], ["O", 0.4761, 0.325, 0.3419], ["Sn", 0.0316, 0.9622, 0.7541], ["Sn", 0.0076, 0.2202, 0.6549], ["O", 0.865, 0.426, 0.2216], ["Nb", 0.8246, 0.0628, 0.3658], ["Sn", 0.8798, 0.6784, 0.8565], ["Nb", 0.1606, 0.0242, 0.6074], ["Nb", 0.6625, 0.4511, 0.364], ["Nb", 0.7714, 0.1451, 0.522], ["O", 0.5102, 0.6296, 0.8113], ["O", 0.8919, 0.7764, 0.3039], ["Sn", 0.5809, 0.1442, 0.4054], ["O", 0.1241, 0.9179, 0.3557], ["O", 0.6484, 0.7584, 0.7407], ["O", 0.0138, 0.7635, 0.9129], ["O", 0.1356, 0.1498, 0.7866], ["O", 0.7855, 0.7416, 0.6349], ["Sn", 0.731, 0.3452, 0.6349], ["O", 0.2418, 0.6253, 0.2237], ["O", 0.8568, 0.9736, 0.7761], ["O", 0.6755, 0.6526, 0.2276], ["O", 0.0117, 0.417, 0.4196], ["O", 0.9494, 0.1657, 0.4152], ["O", 0.8219, 0.0863, 0.6063], ["O", 0.0256, 0.839, 0.8136], ["H", 0.9251, 0.7632, 0.2056], ["H", 0.3139, 0.7273, 0.2226], ["H", 0.6106, 0.1727, 0.2446], ["H", 0.042, 0.0419, 0.2036], ["H", 0.1717, 0.4802, 0.9014], ["H", 0.0871, 0.8539, 0.9016], ["H", 0.5131, 0.8909, 0.8693], ["H", 0.6621, 0.4606, 0.878]]}, "structure_after_r2scan": {"lattice_angstrom": [[10.97, 0.0, 0.0], [-5.485, 9.5, 0.0], [0.0, 0.0, 26.776]], "sites_fractional": [["W", 0.2011, 0.6056, 0.0604], ["S", 0.8652, 0.2733, 0.0031], ["S", 0.8667, 0.2709, 0.1205], ["W", 0.3658, 0.9392, 0.0618], ["S", 0.0315, 0.604, 0.0028], ["S", 0.039, 0.6071, 0.119], ["W", 0.1991, 0.1054, 0.0615], ["S", 0.864, 0.7713, 0.0027], ["S", 0.8665, 0.7769, 0.1187], ["W", 0.3658, 0.4387, 0.0614], ["S", 0.0333, 0.1064, 0.0024], ["S", 0.032, 0.1062, 0.1193], ["W", 0.5326, 0.7727, 0.0611], ["S", 0.1996, 0.4375, 0.0025], ["S", 0.1993, 0.4391, 0.1198], ["W", 0.5312, 0.2712, 0.0633], ["S", 0.1992, 0.9388, 0.0029], ["S", 0.198, 0.9383, 0.1203], ["W", 0.6987, 0.6073, 0.0621], ["S", 0.3675, 0.2719, 0.0034], ["S", 0.3629, 0.2716, 0.1207], ["W", 0.8652, 0.94, 0.0606], ["S", 0.5329, 0.6056, 0.0026], ["S", 0.5306, 0.6061, 0.1202], ["W", 0.6989, 0.1059, 0.0619], ["S", 0.367, 0.7743, 0.0023], ["S", 0.3661, 0.7719, 0.1196], ["W", 0.8675, 0.4389, 0.0626], ["S", 0.5322, 0.1072, 0.0037], ["S", 0.5319, 0.1038, 0.1213], ["W", 0.0322, 0.7722, 0.0611], ["S", 0.6986, 0.438, 0.0051], ["S", 0.7002, 0.4409, 0.1211], ["W", 0.0326, 0.2726, 0.0612], ["S", 0.6984, 0.9402, 0.0024], ["S", 0.6992, 0.9387, 0.1201], ["Sn", 0.7196, 0.4832, 0.2223], ["Nb", 0.1978, 0.3301, 0.7543], ["O", 0.7619, 0.2883, 0.7676], ["O", 0.9017, 0.5854, 0.3916], ["Nb", 0.952, 0.9925, 0.4911], ["O", 0.9512, 0.2818, 0.5284], ["Sn", 0.127, 0.7698, 0.7731], ["Nb", 0.6633, 0.8397, 0.8127], ["O", 0.5831, 0.835, 0.6457], ["O", 0.2626, 0.1248, 0.2963], ["O", 0.4764, 0.5486, 0.2974], ["O", 0.7427, 0.3091, 0.3681], ["Sn", 0.8423, 0.3365, 0.2977], ["Sn", 0.5556, 0.5503, 0.7503], ["O", 0.3776, 0.7319, 0.324], ["Sn", 0.9336, 0.78, 0.377], ["O", 0.0882, 0.1956, 0.5943], ["O", 0.2674, 0.0605, 0.5572], ["O", 0.2255, 0.4346, 0.3653], ["O", 0.9761, 0.2481, 0.7338], ["O", 0.162, 0.5112, 0.5698], ["O", 0.8764, 0.5554, 0.6048], ["O", 0.3823, 0.3702, 0.7643], ["O", 0.6839, 0.885, 0.3033], ["Sn", 0.266, 0.5314, 0.2992], ["O", 0.4621, 0.8925, 0.2405], ["O", 0.1998, 0.3514, 0.6826], ["O", 0.6638, 0.4139, 0.4332], ["O", 0.3522, 0.4181, 0.5757], ["O", 0.1787, 0.9397, 0.7329], ["O", 0.9183, 0.2079, 0.3152], ["O", 0.7668, 0.8027, 0.855], ["Sn", 0.8384, 0.49, 0.7573], ["Sn", 0.0858, 0.9332, 0.2832], ["O", 0.593, 0.1546, 0.6549], ["O", 0.7458, 0.4864, 0.6921], ["Sn", 0.9212, 0.6941, 0.66], ["O", 0.2786, 0.173, 0.6504], ["O", 0.6738, 0.1501, 0.2749], ["Nb", 0.7545, 0.8594, 0.6791], ["Nb", 0.7889, 0.1327, 0.7588], ["O", 0.2157, 0.1943, 0.3986], ["O", 0.4539, 0.0367, 0.34], ["O", 0.0139, 0.6311, 0.7167], ["O", 0.2965, 0.7764, 0.7967], ["Nb", 0.873, 0.438, 0.4386], ["O", 0.2421, 0.4284, 0.4699], ["O", 0.7135, 0.0396, 0.7006], ["O", 0.418, 0.1082, 0.4304], ["O", 0.9447, 0.9607, 0.3422], ["O", 0.8736, 0.785, 0.7181], ["O", 0.9323, 0.8576, 0.4432], ["O", 0.5724, 0.0188, 0.5565], ["O", 0.5056, 0.8112, 0.8651], ["O", 0.9184, 0.6567, 0.2017], ["O", 0.725, 0.2165, 0.4624], ["O", 0.194, 0.4674, 0.7939], ["O", 0.4948, 0.5233, 0.6805], ["O", 0.9705, 0.5908, 0.8148], ["O", 0.7105, 0.5513, 0.7896], ["O", 0.5494, 0.3652, 0.614], ["Nb", 0.5088, 0.9119, 0.3028], ["O", 0.9225, 0.3608, 0.6415], ["O", 0.2287, 0.3585, 0.261], ["O", 0.9757, 0.9343, 0.5509], ["O", 0.7854, 0.0026, 0.5017], ["O", 0.5218, 0.3233, 0.2289], ["O", 0.657, 0.0001, 0.3805], ["O", 0.7346, 0.5278, 0.8954], ["O", 0.7511, 0.304, 0.5637], ["O", 0.6686, 0.0204, 0.8129], ["Sn", 0.3088, 0.096, 0.3691], ["O", 0.0881, 0.8551, 0.6308], ["O", 0.1084, 0.1718, 0.4915], ["Sn", 0.6853, 0.7071, 0.2922], ["Sn", 0.9667, 0.4609, 0.5671], ["Sn", 0.3226, 0.6383, 0.8346], ["O", 0.9516, 0.0277, 0.6778], ["Nb", 0.393, 0.3676, 0.6357], ["Nb", 0.144, 0.3107, 0.4171], ["Sn", 0.3912, 0.3361, 0.2769], ["O", 0.1693, 0.8256, 0.2546], ["O", 0.9336, 0.5232, 0.4986], ["Sn", 0.1713, 0.3491, 0.5386], ["Nb", 0.6149, 0.0133, 0.6249], ["O", 0.7432, 0.4623, 0.2998], ["Sn", 0.0592, 0.6239, 0.2422], ["O", 0.9915, 0.9716, 0.228], ["O", 0.0522, 0.5055, 0.3018], ["O", 0.7045, 0.6512, 0.366], ["O", 0.2378, 0.5796, 0.9004], ["O", 0.476, 0.3209, 0.3468], ["Sn", 0.0201, 0.9692, 0.7521], ["Sn", 0.9958, 0.2286, 0.6537], ["O", 0.8724, 0.4214, 0.2266], ["Nb", 0.8444, 0.0529, 0.3552], ["Sn", 0.8735, 0.6875, 0.856], ["Nb", 0.1457, 0.0336, 0.6017], ["Nb", 0.66, 0.4544, 0.3683], ["Nb", 0.7515, 0.1465, 0.5254], ["O", 0.4963, 0.6353, 0.8095], ["O", 0.8993, 0.7459, 0.2993], ["Sn", 0.5895, 0.1277, 0.4025], ["O", 0.1406, 0.8979, 0.3569], ["O", 0.6392, 0.7645, 0.7404], ["O", 0.0134, 0.7665, 0.9104], ["O", 0.1256, 0.1566, 0.7841], ["O", 0.7745, 0.7516, 0.633], ["Sn", 0.7167, 0.3558, 0.6333], ["O", 0.2419, 0.6205, 0.2286], ["O", 0.8458, 0.9815, 0.7748], ["O", 0.6794, 0.6405, 0.2242], ["O", 0.9997, 0.3894, 0.42], ["O", 0.9424, 0.1297, 0.4142], ["O", 0.8012, 0.0935, 0.6063], ["O", 0.0156, 0.8479, 0.8117], ["H", 0.9195, 0.7454, 0.2056], ["H", 0.3181, 0.7203, 0.2261], ["H", 0.6068, 0.1648, 0.256], ["H", 0.0252, 0.07, 0.2214], ["H", 0.1374, 0.516, 0.8983], ["H", 0.0846, 0.8607, 0.9013], ["H", 0.5029, 0.8971, 0.8696], ["H", 0.6521, 0.4714, 0.8753]]}, "definitions": "The barrier for holes is the channel's valence edge less the insulator's, and that for electrons is the insulator's conduction edge less the channel's. By our own rule, the glass's valence edge passes over one filled level for every 20 anions, which in oxides usually puts it 0.2 to 0.7 eV under the highest, and with nitrogen can put it further. Its conduction edge passes over up to as many empty levels that are spread over fewer than ten atoms.", "run_times": ["r²SCAN and HSE06 on the channel in our DFT code, 2 runs (3 to 12 atoms): 22 to 28 s each on 16 vCPUs (AMD EPYC, Intel Xeon).", "melt, quench and vibrations of the glass with PET-MAD, 6 runs (112 atoms): 1,135 to 2,497 s each on 4 vCPUs (AMD EPYC, Intel Xeon).", "r²SCAN relaxation of the glass in our DFT code, 6 runs (112 atoms): 429 to 969 s each on 16 vCPUs (AMD EPYC, Intel Xeon).", "levels of the glass in our DFT code, once with HSE06 and twice with dielectric-dependent PBE0, 6 runs (112 atoms): 413 to 642 s each on 16 vCPUs (AMD EPYC).", "melt and quench of the film with PET-MAD, 16 runs (124 atoms): 778 to 4,489 s each on 4 vCPUs (AMD EPYC, Intel Xeon).", "relaxation of the sheet on the film with PET-MAD and D3, 16 runs (160 atoms): 489 to 1,109 s each on 4 vCPUs (AMD EPYC).", "r²SCAN+rVV10 relaxation of the stack in our DFT code, 16 runs (160 atoms): 60 to 154 s each on 16 vCPUs (AMD EPYC, Intel Xeon)."]}